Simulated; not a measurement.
{"formula": "MgO", "crystal": "MgO", "space_group": "Fm-3m", "property": "how much a point defect lowers the lattice thermal conductivity", "of": {"defect": "C on Mg's site", "site": "4a (0, 0, 0)", "charge": 2, "unpaired_electrons": 0, "guest's_distance_from_that_site_in_r²SCAN_Å": 0.95, "masses_amu": {"C": 12.0, "Mg": 24.3}, "1e20_per_cm3_as_percent_of_the_atoms": 0.092}, "series": ["Defects on Mg's site in MgO, at a charge of +2, as scatterers of heat", "C on Mg's site in MgO, at each charge, as a scatterer of heat", "C on Mg's site in different crystals, at a charge of +2, as a scatterer of heat"], "method": {"programs": "VASP 6.6.1 for the forces, phono3py 4.13 for three-phonon scattering and the Boltzmann equation, FourPhonon 1.3 for four-phonon scattering, and our own scripts for the sum over the three lowest branches, isotope scattering (by Tamura's formula), relaxations, force constants and T-matrix", "steps": ["The defect's spin and starting structure were taken from a separate search of ours in VASP, among several structures. By that search's energies in r²SCAN, set against HSE06's band edges, this is its stable charge for Fermi levels from 0 to 2.86 eV above the valence-band top, in a gap of 6.54 eV.", "It was relaxed in r²SCAN in supercells of 64 and 216 sites, and from r²SCAN's structure in HSE06 and in PBEsol in 64, each at that method's own lattice constants, in a uniform background charge. Since one k-point can distort a defect in the small supercell, r²SCAN relaxed it there with 4 symmetric ones, and the force that one alone then leaves was taken out of the other two methods' relaxations. Its distances and stretching constants are given for the large supercell in r²SCAN, and for the small one in the other two.", "In each of those, force constants were calculated for the guest and its first neighbours, and for any far-moved or spin-bearing atoms and their neighbours, by moves of ±0.02 Å, with symmetry used for equivalent atoms. In r²SCAN's small supercell that was done for the nearest 23 atoms, out to about the second neighbours, and every method takes the outer ones' part from there. In r²SCAN's large supercell it was also done for 27 atoms at the ends of the bonds beyond those that the strain weakens most, and every method takes their part from there. HSE06 and PBEsol take the change from the small supercell to the large one from r²SCAN. Further out, to about 8 Å, the change in the force constants comes from the defect's strain and the pure crystal's third-order constants.", "Each phonon's rate of scattering is the T-matrix's, which holds to all orders for one defect in an endless crystal (after Mingo and others, 2010). It's averaged over the defect's orientations, multiplied by the concentration, and added to the phonon's other rates. A rate that is given for a frequency is a weighted mean over the phonons within about 12% of it, each scaled to it as the fourth power (or within about 20% and as the square, for the pure crystal's). So near a sharp resonance it can be far from the rate at that very frequency. Mass and bonds interfere, so their separate parts don't add up to the whole. A resonance here is a frequency at which one scattering channel's phase shift rises through an odd multiple of π/2, where that channel scatters as strongly as it can. It may be sharp or very broad, and is counted only if the shift goes on by at least 0.1π before it falls back. The shifts are found with the crystal's spectrum smoothed over about 0.2% of its highest frequency, so a resonance that needs a sharper feature of that spectrum, such as a flat band's edge, isn't counted. In 200 tests on coarser grids of frequencies and wavevectors, 96% gave the same result within 3%. In the others the lowest resonance moved by up to 60%, or was found on only one grid.", "The pure crystal was relaxed in each method, at 0 K and with no thermal expansion. HSE06's was relaxed in r²SCAN with the hybrid's change in the forces and stress added, as found in a supercell of 64 atoms.", "Its harmonic force constants come from moving each atom by ±0.02 Å, in r²SCAN in a supercell of 216 atoms. HSE06's and PBEsol's are those, plus the method's own difference from r²SCAN in 64 atoms. Each supercell has one k-point, away from Γ, and a cutoff of 420 eV. The dipoles' long-range part has VASP's Born charges in PBEsol, and the electronic permittivity in r²SCAN from our DFT code. It's multiplied by 1.01 in HSE06 and 0.92 in PBEsol, as fitted to their distant force constants.", "Its third- and fourth-order constants were fitted to the forces in small, randomly shaken supercells, in r²SCAN and in PBEsol. HSE06 has no fit of its own. It takes r²SCAN's, with the third order multiplied by 0.98, the ratio of the two methods' cubic forces in one shaken supercell.", "The conductivity is the lattice's alone, with three-phonon, four-phonon and natural isotope scattering, and is a mean over directions unless one is named. Relaxation times were summed over a mesh of 29,791 wavevectors, except in the three lowest branches, which our own script summed over 6,000 distinct ones that crowd towards Γ. There the three- and four-phonon rates are interpolated, with the three-phonon ones near Γ calculated on meshes two and four times as fine. For longer waves than were calculated, both are taken to fall as the square of the frequency. What the full solution of the Boltzmann equation adds to the relaxation times' result was taken from a mesh of 9,261 wavevectors, and the tunnelling between branches was added."], "known_error": "This method missed our pass mark against measurements at 300 K. For 11 impurities that give few free carriers, r²SCAN's added thermal resistivity is typically off by a factor of 1.6, either way, where the mark was 1.5. The worst three are off by 2.5 to 3, and the conductivity itself typically by 22%. Of 21 pairs of their samples that differ clearly, 15 are in the right order. A twelfth impurity gave no result. No oxide is in that check. It's much worse for dopants that give free carriers. For five in Si, 3C-SiC and GaN, the measured added resistivity is typically four times r²SCAN's, and can be far more, probably because the carriers' own scattering is left out. So these values aren't those of a crystal with that many free carriers. The change in the force constants is cut off beyond the nearest atoms, in every method alike. Against r²SCAN's own forces for a frozen sound wave, on ten dopants, that put the bonds' part of the scattering off by about 10% in the middle of the acoustic band, and by a typical factor of 1.5 (2.7 at worst) at the lowest frequencies tested, either way. Against published calculations of 12 defects, r²SCAN's added resistivity is within 40% for nine. For three shallow dopants it's about two to four times smaller than theirs, which we haven't explained."}, "results": {"r²SCAN": {"mean_conductivity_at_300_K_without_free_carriers_W_per_m_K": {"pure": 50.4, "1e17 per cm³": 50.3, "1e18 per cm³": 50.0, "1e19 per cm³": 47.2, "1e20 per cm³": 32.9, "1e21 per cm³": 13.5}, "defects_per_cm3_that_lower_it_by": {"a tenth": 1.7e+19, "half": 2.3e+20}, "with_1e20_defects_per_cm3": {"fall_at_300_K_percent": 35, "added_thermal_resistivity_at_300_K_m_K_per_kW": 11, "conductivity_at_300_K_with_part_of_the_scattering_W_per_m_K": {"the change of mass alone": 48.1, "the change of the bonds alone": 32.4}, "other_conductivities_W_per_m_K": {"at 200 K": {"pure": 81.8, "with_defects": 46.1}, "at 400 K": {"pure": 36.0, "with_defects": 26.0}, "at 600 K": {"pure": 22.3, "with_defects": 18.1}, "with boundaries that limit free paths to 20 nm, at 300 K": {"pure": 19.7, "with_defects": 14.4}, "with boundaries that limit free paths to 100 nm, at 300 K": {"pure": 32.9, "with_defects": 21.2}, "with boundaries that limit free paths to 1000 nm, at 300 K": {"pure": 44.2, "with_defects": 27.9}}, "below_which_half_of_the_heat_is_carried_by_relaxation_times_at_300_K": {"frequency_THz": {"pure": 6.9}, "free_path_nm": {"pure": 33}}, "mean_scattering_rates_of_phonons_at_300_K_per_ns": {"2 THz": {"by_the_defects": 3.4, "by_their_mass_alone": 0.022, "by_their_bonds_alone": 3.4, "in_the_pure_crystal": 55}, "3 THz": {"by_the_defects": 15, "by_their_mass_alone": 0.11, "by_their_bonds_alone": 15, "in_the_pure_crystal": 140}, "4 THz": {"by_the_defects": 37, "by_their_mass_alone": 0.36, "by_their_bonds_alone": 47, "in_the_pure_crystal": 300}, "6 THz": {"by_the_defects": 210, "by_their_mass_alone": 1.9, "by_their_bonds_alone": 210, "in_the_pure_crystal": 330}, "8 THz": {"by_the_defects": 230, "by_their_mass_alone": 8.3, "by_their_bonds_alone": 230, "in_the_pure_crystal": 370}, "12 THz": {"by_the_defects": 280, "by_their_mass_alone": 14, "by_their_bonds_alone": 280, "in_the_pure_crystal": 540}}}, "lowest_resonance": {"frequency_THz": 5.8}, "the_guest's_neighbours": [{"to": "3 O", "distance_Å": 1.3, "stretching_constant_eV_per_Å2": 32.5}, {"to": "3 O", "distance_Å": 2.88, "stretching_constant_eV_per_Å2": -1.3}], "Mg's_neighbours_in_the_pure_crystal": [{"to": "6 O", "distance_Å": 2.1, "stretching_constant_eV_per_Å2": 1.4}], "principal_stiffnesses_against_moving_that_atom_alone_eV_per_Å2": {"C": [21.3, 67.8, 67.8], "Mg in the pure crystal": [12.3, 12.3, 12.3]}}, "HSE06": {"mean_conductivity_at_300_K_without_free_carriers_W_per_m_K": {"pure": 51.2, "1e17 per cm³": 51.2, "1e18 per cm³": 50.9, "1e19 per cm³": 48.0, "1e20 per cm³": 33.2, "1e21 per cm³": 13.4}, "defects_per_cm3_that_lower_it_by": {"a tenth": 1.7e+19, "half": 2.2e+20}, "with_1e20_defects_per_cm3": {"fall_at_300_K_percent": 35, "added_thermal_resistivity_at_300_K_m_K_per_kW": 11, "conductivity_at_300_K_with_part_of_the_scattering_W_per_m_K": {"the change of mass alone": 49.0, "the change of the bonds alone": 32.7}, "other_conductivities_W_per_m_K": {"at 200 K": {"pure": 83.3, "with_defects": 46.3}, "at 400 K": {"pure": 36.7, "with_defects": 26.3}, "at 600 K": {"pure": 22.6, "with_defects": 18.3}, "with boundaries that limit free paths to 20 nm, at 300 K": {"pure": 19.8, "with_defects": 14.4}, "with boundaries that limit free paths to 100 nm, at 300 K": {"pure": 33.2, "with_defects": 21.2}, "with boundaries that limit free paths to 1000 nm, at 300 K": {"pure": 44.8, "with_defects": 28.0}}, "below_which_half_of_the_heat_is_carried_by_relaxation_times_at_300_K": {"frequency_THz": {"pure": 6.8}, "free_path_nm": {"pure": 34}}, "mean_scattering_rates_of_phonons_at_300_K_per_ns": {"2 THz": {"by_the_defects": 3.9, "by_their_mass_alone": 0.023, "by_their_bonds_alone": 3.9, "in_the_pure_crystal": 53}, "3 THz": {"by_the_defects": 17, "by_their_mass_alone": 0.12, "by_their_bonds_alone": 18, "in_the_pure_crystal": 130}, "4 THz": {"by_the_defects": 42, "by_their_mass_alone": 0.37, "by_their_bonds_alone": 55, "in_the_pure_crystal": 290}, "6 THz": {"by_the_defects": 220, "by_their_mass_alone": 2.0, "by_their_bonds_alone": 220, "in_the_pure_crystal": 330}, "8 THz": {"by_the_defects": 240, "by_their_mass_alone": 8.5, "by_their_bonds_alone": 240, "in_the_pure_crystal": 370}, "12 THz": {"by_the_defects": 290, "by_their_mass_alone": 14, "by_their_bonds_alone": 290, "in_the_pure_crystal": 540}}}, "lowest_resonance": {"frequency_THz": 5.7}, "the_guest's_neighbours": [{"to": "3 O", "distance_Å": 1.29, "stretching_constant_eV_per_Å2": 34.6}, {"to": "3 O", "distance_Å": 2.84, "stretching_constant_eV_per_Å2": -1.4}], "Mg's_neighbours_in_the_pure_crystal": [{"to": "6 O", "distance_Å": 2.1, "stretching_constant_eV_per_Å2": 1.3}], "principal_stiffnesses_against_moving_that_atom_alone_eV_per_Å2": {"C": [23.6, 72.7, 72.7], "Mg in the pure crystal": [12.3, 12.3, 12.3]}}, "PBEsol": {"mean_conductivity_at_300_K_without_free_carriers_W_per_m_K": {"pure": 50.5, "1e17 per cm³": 50.5, "1e18 per cm³": 50.2, "1e19 per cm³": 47.2, "1e20 per cm³": 32.2, "1e21 per cm³": 12.6}, "defects_per_cm3_that_lower_it_by": {"a tenth": 1.6e+19, "half": 2e+20}, "with_1e20_defects_per_cm3": {"fall_at_300_K_percent": 36, "added_thermal_resistivity_at_300_K_m_K_per_kW": 11, "conductivity_at_300_K_with_part_of_the_scattering_W_per_m_K": {"the change of mass alone": 48.1, "the change of the bonds alone": 31.6}, "other_conductivities_W_per_m_K": {"at 200 K": {"pure": 81.1, "with_defects": 44.0}, "at 400 K": {"pure": 36.2, "with_defects": 25.6}, "at 600 K": {"pure": 22.3, "with_defects": 17.8}, "with boundaries that limit free paths to 20 nm, at 300 K": {"pure": 20.0, "with_defects": 14.4}, "with boundaries that limit free paths to 100 nm, at 300 K": {"pure": 33.5, "with_defects": 21.1}, "with boundaries that limit free paths to 1000 nm, at 300 K": {"pure": 44.8, "with_defects": 27.5}}, "below_which_half_of_the_heat_is_carried_by_relaxation_times_at_300_K": {"frequency_THz": {"pure": 6.9}, "free_path_nm": {"pure": 30}}, "mean_scattering_rates_of_phonons_at_300_K_per_ns": {"2 THz": {"by_the_defects": 4.3, "by_their_mass_alone": 0.024, "by_their_bonds_alone": 4.3, "in_the_pure_crystal": 55}, "3 THz": {"by_the_defects": 19, "by_their_mass_alone": 0.12, "by_their_bonds_alone": 19, "in_the_pure_crystal": 150}, "4 THz": {"by_the_defects": 45, "by_their_mass_alone": 0.4, "by_their_bonds_alone": 61, "in_the_pure_crystal": 290}, "6 THz": {"by_the_defects": 220, "by_their_mass_alone": 2.1, "by_their_bonds_alone": 210, "in_the_pure_crystal": 310}, "8 THz": {"by_the_defects": 230, "by_their_mass_alone": 9.9, "by_their_bonds_alone": 230, "in_the_pure_crystal": 350}, "12 THz": {"by_the_defects": 300, "by_their_mass_alone": 14, "by_their_bonds_alone": 300, "in_the_pure_crystal": 550}}}, "lowest_resonance": {"frequency_THz": 5.6}, "the_guest's_neighbours": [{"to": "3 O", "distance_Å": 1.31, "stretching_constant_eV_per_Å2": 31.7}, {"to": "3 O", "distance_Å": 2.83, "stretching_constant_eV_per_Å2": -1.4}], "Mg's_neighbours_in_the_pure_crystal": [{"to": "6 O", "distance_Å": 2.1, "stretching_constant_eV_per_Å2": 1.3}], "principal_stiffnesses_against_moving_that_atom_alone_eV_per_Å2": {"C": [18.8, 66.2, 66.2], "Mg in the pure crystal": [11.8, 11.8, 11.8]}}}, "agreement": "At 300 K, 1e20 of these defects per cm³ lower the mean conductivity by 35% in r²SCAN, 35% in HSE06 and 36% in PBEsol. So the methods agree closely on the added resistivity, whose largest value is 1.08 times the smallest. Beside that of the Mg that it replaces, the guest's mean stiffness is 324% higher in r²SCAN, 360% higher in HSE06 and 328% higher in PBEsol. In every method the change of the bonds alone scatters more than that of mass. The lowest resonance is at 5.8 THz in r²SCAN, 5.7 THz in HSE06 and 5.6 THz in PBEsol.", "structure": {"host": {"cell_in_Å": {"r²SCAN": {"a": 4.193}, "HSE06": {"a": 4.197}, "PBEsol": {"a": 4.208}}, "sites_in_r²SCAN": [["Mg", "4a", 0.0, 0.0, 0.0], ["O", "4b", 0.5, 0.5, 0.5]], "starting_structure": "a measured one from the Crystallography Open Database"}, "the_guest's_place_in_r²SCAN_as_fractions_of_the_cell": [0.869, 0.13, 0.13], "nearby_atoms_in_r²SCAN_in_Å_from_the_guest_with_x_along_a_and_y_in_the_plane_of_a_and_b": [["C", 0.0, 0.0, 0.0], ["O", 0.46, -0.46, 1.13], ["O", 0.46, 1.13, -0.46], ["O", -1.13, -0.46, -0.46], ["Mg", -1.69, 1.69, -0.58], ["Mg", -1.69, -0.58, 1.69], ["Mg", 0.58, 1.69, 1.69], ["O", -1.51, 1.51, 1.51], ["O", 2.77, -0.54, -0.54], ["O", 0.54, -2.77, -0.54], ["O", 0.54, -0.54, -2.77], ["Mg", 2.75, 1.48, -0.55], ["Mg", -1.48, -2.75, -0.55], ["Mg", -1.48, -0.55, -2.75], ["Mg", 0.55, 1.48, -2.75], ["Mg", 2.75, -0.55, 1.48], ["Mg", 0.55, -2.75, 1.48]]}, "notes": {"on all the methods": ["These values are for this defect alone, spread at random, with no clusters or precipitates. The higher concentrations may be far more than the crystal can dissolve.", "A charged defect comes with free carriers or with other defects that balance its charge, and their own scattering is left out, as is any heat that carriers conduct. For a shallow dopant, the free carriers can scatter more than the dopant does.", "The charge's pull on the ions is included only within the supercell. In 16 tests in r²SCAN, carrying it on to 11 Å by Coulomb's law typically raised the added resistivity by about 10% (from −4 to +21%), so it's probably a little low here, unless other charges screen that pull. The rates at the lowest frequencies typically rose by half, and at most nearly threefold, while some others fell. In 56 more tests it moved the lowest resonance by over 10% in about a tenth, and at most by a factor of two.", "In r²SCAN the guest has moved 0.9 Å off the site of the Mg that it replaces, so it isn't a plain substitution.", "Spin–orbit coupling is left out.", "In r²SCAN, the added resistivity at 1e20 per cm³ changes by 0.83% without the finest mesh of wavevectors, by relaxation times, and by 3.5% if the second neighbours' own force constants come from the strain alone.", "The pure crystal's own force constants and scattering rates were calculated once beforehand, in 138 core-hours, which the runs below leave out.", "VASP prints its BRMIX warning once in a charged cell's first, rough run, since that starts from neutral atoms' density. That one is harmless."]}, "run_times": ["r²SCAN relaxation in VASP, 2 runs (64 to 216 atoms): 553 to 733 s each on 32 vCPUs (AMD EPYC, Intel Xeon).", "r²SCAN relaxation in VASP (64 atoms): 54 s on 16 vCPUs (AMD EPYC).", "r²SCAN force constants in VASP (64 atoms): 1,165 s on 16 vCPUs (AMD EPYC).", "the change in the force constants, and the supercell's stability, 5 runs: 1 to 2 s each on 4 vCPUs (AMD EPYC, Intel Xeon).", "r²SCAN force constants in VASP, 6 runs (216 atoms): 1,540 to 2,734 s each on 32 vCPUs (AMD EPYC).", "the T-matrix, and the Boltzmann equation in phono3py, 3 runs: 502 to 711 s each on 16 vCPUs (AMD EPYC, Intel Xeon).", "the scattering's phase shifts, for any resonances, 3 runs: 112 to 233 s each on 16 vCPUs (AMD EPYC, Intel Xeon).", "HSE06 relaxation in VASP (64 atoms): 163 s on 16 vCPUs (Intel Xeon).", "HSE06 force constants in VASP (64 atoms): 2,523 s on 16 vCPUs (AMD EPYC).", "PBEsol relaxation in VASP (64 atoms): 38 s on 16 vCPUs (Intel Xeon).", "PBEsol force constants in VASP (64 atoms): 277 s on 16 vCPUs (Intel Xeon)."]}